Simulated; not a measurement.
{"formula": "Cu2MgAsSe4", "space_group": "I-42m", "property": "optical response and colour of a metal", "method": {"name": "r²SCAN", "program": "dft", "known_error": "In our tests on 21 metals, its reflectance near 633 nm missed the measured one by 4 percentage points in the median, but by 19 to 28 in copper, TiN and AuAl₂, and in an earlier test by 38 in VN."}, "notes": ["The spectrum is that of independent particles, without local fields or spin–orbit coupling. The free electrons' damping isn't calculated, but taken as 0.1 eV. The transitions between bands are smeared by 0.1 eV, and their lifetimes, which would smooth peaks and dips, are left out.", "A reflectance is a flat surface's at normal incidence, and the colour is that of its mirror reflection in daylight. They and ε are means over polarisations. The film is free-standing and has that mean ε, and the sunlight is AM1.5G. The sphere is far smaller than the wavelength, and a value for a range is a mean over photon energy.", "r²SCAN puts the filled d bands of Cu too high, so any transitions from them begin too low, in a true metal by some tenths of an eV.", "The lowest plasmon is taken as the first energy at which ε₁ rises through zero with an ε₂ under 2, or under 5 if that zero is sharp. The strongest peak of energy loss can lie far higher. Over 8 eV ε₁ often grazes zero, so the plasmon can be many eV wide, and another zero could have counted. Its energy hasn't been tested against measurement."], "values": {"unscreened_plasma_energy_of_free_electrons_eV": 1.77, "least_unscreened_plasma_energy_over_polarisations_eV": 1.55, "polarisation_of_plasmon_and_onset": "across c", "lowest_plasmon_eV": 16.79, "interband_onset_eV": 0.39, "reflectance_percent": {"450 nm": 30, "550 nm": 35, "633 nm": 31, "650 nm": 30}, "permittivity_at_633_nm": {"ε1": 10, "ε2": 5.3}, "interband_ε2": {"0.5 eV": 3.3, "0.75 eV": 6.2, "1 eV": 6.9, "1.25 eV": 4.4, "1.5 eV": 4.7, "2 eV": 5.8, "3 eV": 8.0, "5 eV": 6.7}, "colour_CIELAB": {"L*": 65, "a*": -5, "b*": 4, "C*": 6}, "sunlight_absorbed_by_an_opaque_piece_percent": 70, "daylight_through_a_10_nm_film_percent": 43, "width_of_hyperbolic_range_eV": 0.0, "absorption_of_a_small_sphere_in_water_um2_per_um3": {"400 to 700 nm": 12, "700 to 1350 nm": 4.8}, "mean_interband_ε2_from_800_to_2500_nm": 5.4}, "structure": {"cell": {"a": 5.756, "c": 11.331}, "sites": [["Cu", "4d", 0, 0.5, 0.25], ["Mg", "2a", 0, 0, 0], ["As", "2b", 0, 0, 0.5], ["Se", "8i", 0.2455, 0.2455, 0.3628]], "relaxed_in": "r²SCAN", "starting_structure": "a calculated one from the Alexandria database"}, "ground_state": {"method": "r²SCAN", "program": "dft", "energy_above_hull_meV_per_atom": 86, "magnetic_order": "none"}, "notes_on_the_results": {"notes": ["The free electrons' plasma energy is 1.77 eV (1.9 across c and 1.5 along c). The plasmon is given for light polarised across c, where the crystal conducts best. That polarisation's ε₁ first rises through zero at 0.49 eV, but with an ε₂ of 5.1 that is too damped to count as a plasmon. The lowest zero that is sharp, or has little loss, is the plasmon at 16.79 eV.", "Up to 8 eV, the mean ε₂ of the transitions between bands has local peaks of 6.9 at 0.9 eV, 10 at 2.4 eV and 8.7 at 5.5 eV. For light polarised across c, the ε₂ of the transitions between bands first reaches 1 at 0.39 eV. A clear window, in which it stays under 1 just above the plasmon, is looked for only where the plasmon lies under 5 eV.", "At 633 nm, depending on the polarisation, it reflects 29% across c and 35% along c, a contrast of 6 points.", "Between 0.5 and 5 eV, a small sphere of it in water absorbs with its most prominent peak at 3.26 eV, where its cross-section for each volume is 27 μm² per μm³ and ε is 1.2 + 8.0i for the polarisation that absorbs most. The sphere's plasmon needs ε₁ near −3.5 and a small ε₂.", "From 0.35 eV to 0.49 eV, ε₁ is negative for one polarisation and positive for another, and that is the widest of several such stretches. But to count as hyperbolic it has to be larger in size than ε₂ in both, and no such range is 0.05 eV wide. Within that stretch it comes nearest at 0.41 eV, where ε is −5.9 + 6.0i across c and 5.5 + 5.8i along c."]}, "run_times": {"this_property": ["r²SCAN single point with independent-particle optics (8 atoms, 392 k-points, 196-point k-mesh for the optics, 117 bands, k·p interpolation between the k-points): 65 s on 4 vCPUs (AMD EPYC)."]}}